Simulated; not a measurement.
{"formula": "Ba3Si2B6O16", "space_group": "P-1", "property": "surface energy and band edges", "of": {"face": "(1 2 1)", "termination": "O, with O at 0.66 Å and SiB2O5 at 1.65 Å beneath it as cut"}, "method": {"name": "r²SCAN on a slab, with HSE06 for the band edges that are marked so", "program": "dft", "known_error": "In our tests on ten faces, ionisation energies were on average 0.4 eV off in HSE06 and 0.8 in r²SCAN, and up to 1.1 and 1.7 too low (MgO), and seven faces' affinities 0.3 and 0.4 eV off on average, and up to 0.9 and 1.2; the surface energy is untested."}, "notes": ["The band edges are the crystal's own, and leave out the face's states in the gap.", "The cut isn't flat, but goes round some atoms.", "The cut breaks 13.9 Ba–O (2.68 to 3.12 Å) and 4.0 B–O (1.44 to 1.49 Å) bonds per nm², for the two new faces together.", "The slab is bare and stoichiometric. A learned potential (PET-OMat) chose its cut and starting positions, from which r²SCAN relaxed it, with its middle held. A reconstruction may have been missed.", "The remaining notes are on the crystal's structure and ground state.", "The gap in r²SCAN is typically 20 to 30% too narrow, by our tests."], "caution": "Some of these results are doubtful; see the notes after them.", "structure": {"cell": {"a": 5.032, "b": 7.572, "c": 8.547, "alpha": 77.17, "beta": 77.73, "gamma": 87.36}, "sites": [["Ba", "1a", 0, 0, 0], ["Ba", "2i", 0.1211, 0.5798, 0.7341], ["Si", "2i", 0.2589, 0.1738, 0.5595], ["B", "2i", 0.3167, 0.7597, 0.296], ["B", "2i", 0.469, 0.3047, 0.9755], ["B", "2i", 0.4787, 0.0916, 0.253], ["O", "2i", 0.0287, 0.7267, 0.3888], ["O", "2i", 0.2003, 0.3242, 0.9943], ["O", "2i", 0.2786, 0.972, 0.6724], ["O", "2i", 0.2847, 0.1783, 0.3665], ["O", "2i", 0.3551, 0.6391, 0.1784], ["O", "2i", 0.3655, 0.9451, 0.2048], ["O", "2i", 0.4041, 0.7715, 0.8954], ["O", "2i", 0.4987, 0.7057, 0.4147]], "relaxed_in": "r²SCAN", "starting_structure": "a measured one from the Crystallography Open Database", "slab": {"atoms": 162, "thickness_A": 18.5, "surface_cell": {"a": 8.95, "b": 11.91, "gamma": 70.8}}}, "values": {"surface_energy_J_per_m2": 0.81, "ionisation_energy_eV": 6.76, "electron_affinity_eV": 0.51, "ionisation_energy_hse06_eV": 7.61, "electron_affinity_hse06_eV": 0.24, "gap_at_face_eV": 4.95, "filled_surface_states_above_valence_top_eV": 0.71, "empty_surface_states_below_conduction_bottom_eV": 0.59, "tensile_surface_stress_averaged_over_directions_N_per_m": 0.9, "outer_atoms_move_out_from_slab_middle_A": {"O": -0.14}}, "ground_state": {"method": "r²SCAN", "program": "dft", "energy_above_hull_meV_per_atom": 0, "magnetic_order": "none"}, "notes_on_the_results": {"notes": ["Relaxing moves Ba atoms by up to 1.3 Å, so the values are of a face that has rearranged, and may no longer end as it was cut.", "The lowest of the face's empty states lies only 1.11 eV under the vacuum level, and so may reach well outside the face.", "The face's states suggest that broken B–O bonds are left dangling, and a face that rebonds can have a far lower energy and other band edges.", "The gap is wider than any in our tests, so the band edges may be off by more than in those."]}, "run_times": {"this_property": ["The learned potential PET-OMat, first guess at the structure, which DFT may not use (27 atoms): 15 s on 4 vCPUs (AMD EPYC).", "The learned potential PET-OMat, screening and relaxations of candidate slabs, 4 runs: from 4.0 min (at most 128 atoms, 1 face) to 17 min (at most 128 atoms, 13 faces) on 16 vCPUs, summing to 34 min.", "r²SCAN relaxation in a fixed cell, 8 runs (cell with vacuum): from 25 s (54 atoms, 8 k-points, 6 steps) to 2.1 min (162 atoms, 4 k-points, 8 steps) on 16 vCPUs (AMD EPYC), summing to 8.4 min.", "r²SCAN single point, 15 runs: from 8 s (27 atoms, 48 k-points) to 71 s (162 atoms, 6 k-points, cell with vacuum) on 16 vCPUs (AMD EPYC), summing to 7.2 min.", "r²SCAN single point (27 atoms, 32 k-points): 18 s on 4 vCPUs (AMD EPYC).", "r²SCAN single point with band energies, 4 runs (cell with vacuum): from 64 s (81 atoms, 12 k-points, bands at 29 k-points) to 3.2 min (162 atoms, 6 k-points, bands at 17 k-points) on 16 vCPUs (AMD EPYC), summing to 8.3 min.", "r²SCAN single point with band energies (27 atoms, 24 k-points, bands at 1 k-point): 14 s on 4 vCPUs (AMD EPYC).", "HSE06 single point with band energies (27 atoms, 24 k-points, bands at 3 k-points): 26 s on 16 vCPUs (AMD EPYC).", "HSE06 single point, 2 runs (54 atoms, 6 k-points, cell with vacuum): 16 to 18 min each on 16 vCPUs (AMD EPYC).", "HSE06 single point, 2 runs (108 atoms, 4 k-points, cell with vacuum): 96 min to 1.8 h each on 32 vCPUs (AMD EPYC).", "Together these used 132 vCPU-hours.", "These runs were for 4 cuts of its faces together."]}}